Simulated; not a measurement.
{"formula": "VBAsO", "space_group": "P4/nmm", "property": "band gap", "method": {"name": "HSE06, without phonons or spin–orbit coupling", "program": "dft", "known_error": "In our tests HSE06 left no gap in two magnets that are measured to have one of about 1 eV or more."}, "notes": ["The calculation keeps the crystal's symmetry, so it could miss a gap that needs orbitals or charges to order, or atoms to pair.", "The remaining notes are on the crystal's structure and ground state.", "r²SCAN can give a metal moments that are too large, or that the real one lacks, and can choose the wrong order."], "caution": "Some of these results are doubtful; see the notes after them.", "structure": {"origin_choice": 2, "cell": {"a": 3.559, "c": 8.649}, "sites": [["V", "2c", 0.25, 0.25, 0.3969], ["B", "2a", 0.75, 0.25, 0], ["As", "2c", 0.25, 0.25, 0.8549], ["O", "2b", 0.75, 0.25, 0.5]], "relaxed_in": "r²SCAN", "starting_structure": "a calculated one from the Open Quantum Materials Database"}, "values": {"band_gap_eV": 0.0}, "ground_state": {"method": "r²SCAN", "program": "dft", "energy_above_hull_meV_per_atom": 866, "band_gap_eV": 0.0, "magnetic_order": "antiferromagnetic"}, "notes_on_the_results": {"notes": ["HSE06's state is the lower of two that were found with the d or f orbitals filled differently, by 4 meV per atom."]}, "run_times": {"this_property": ["HSE06 single point with band energies, 2 runs (16 atoms, 98 k-points, bands at 6 k-points, spin-polarised): 5.3 to 20 min each on 16 vCPUs (AMD EPYC).", "PBEsol+U single point (16 atoms, 16 k-points, spin-polarised): 6 s on 4 vCPUs (AMD EPYC).", "PBEsol+U search for the lowest filling of the orbitals (16 atoms, 16 k-points, spin-polarised, light settings): 84 s on 4 vCPUs (AMD EPYC).", "PBEsol+U single point, 5 runs (16 atoms, 16 k-points, spin-polarised): 10 to 11 s each on 4 vCPUs (AMD EPYC), summing to 51 s.", "Together these used 6.8 vCPU-hours."]}}